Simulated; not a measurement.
{"formula": "C14H12Cl2O2", "space_group": "P-1", "property": "orbital make-up of the electronic states", "method": {"name": "r²SCAN+rVV10, with Löwdin's projections of the states", "program": "our DFT code", "known_error": "In our tests on 61 crystals, our DFT code and VASP agreed within 0.05 eV on a centre and 1 point on a share nine times in ten, but another choice of orbitals often changes a share by 10 to 60% of itself, and typically moves a centre by 0.1 eV, or by 0.3 for an early metal's d and 0.7 for a metal's p."}, "notes": ["Our DFT code projects the states on free atoms' orbitals, made orthogonal by Löwdin's method, and our own script averages over energy, so counts and shares are approximate.", "A shell's centre is the mean energy of the middle 80% of its filled states, over all its element's atoms, and its marks are the means around their 10% and 90% points. Its count includes its share of the bonds, so a formally empty shell has one too.", "Energies are from the valence-band top, and states are counted down to −12 eV. A shell may have gaps between its marks, so its centre is a mean and needn't be a level. Weight in a distant band can pull a mark far out, and the centre too.", "The shares of the highest filled and the lowest empty state are means over any states that are degenerate with them. Those within 0.3 eV can differ, since a flatter band nearby can outweigh that state.", "The rest of the states lies in shells that aren't named, such as most elements' outer s, or in no orbital, as between the atoms.", "The remaining notes are on the crystal's structure and ground state.", "In a crystal of molecules, the gap in r²SCAN+rVV10 was typically 35 to 45% narrower than by G₀W₀ in our tests."], "caution": "Some of these results are doubtful; see the notes after them.", "values": {"filled_shells": {"C 2p": {"electrons_per_atom": 2.7, "centre_eV": -5.42, "lower_mark_eV": -9.6, "upper_mark_eV": -1.6}, "H 1s": {"electrons_per_atom": 0.7, "centre_eV": -5.95, "lower_mark_eV": -10.3, "upper_mark_eV": -2.9}, "O 2p": {"electrons_per_atom": 4.4, "centre_eV": -4.34, "lower_mark_eV": -7.8, "upper_mark_eV": -0.8}, "Cl 3p": {"electrons_per_atom": 5.1, "centre_eV": -3.47, "lower_mark_eV": -6.7, "upper_mark_eV": -1.9}}, "shares_within_0.3_eV_of_the_valence_band_top_percent": {"C 2p": 78, "O 2p": 18, "H 1s": 2, "Cl 3p": 1, "the rest": 1}, "shares_within_0.3_eV_of_the_conduction_band_bottom_percent": {"C 2p": 78, "O 2p": 16, "Cl 3p": 3, "the rest": 3}, "shares_of_the_highest_filled_state_percent": {"C 2p": 79, "O 2p": 18, "H 1s": 2, "Cl 3p": 1, "the rest": 1}, "shares_of_the_lowest_empty_state_percent": {"C 2p": 78, "O 2p": 15, "Cl 3p": 3, "the rest": 4}}, "structure": {"cell": {"a": 4.277, "b": 9.912, "c": 14.514, "alpha": 88.74, "beta": 87.68, "gamma": 78.28}, "sites": [["C", "2i", 0.0194, 0.2865, 0.439], ["C", "2i", 0.0152, 1.0041, 0.8547], ["C", "2i", 0.0624, 0.1903, 0.2769], ["C", "2i", 0.1146, 0.291, 0.3411], ["C", "2i", 0.092, 0.9186, 0.6977], ["C", "2i", 0.137, 0.0999, 0.1197], ["C", "2i", 0.129, 0.0135, 0.7624], ["C", "2i", 0.1798, 0.1996, 0.1839], ["C", "2i", 0.2732, 0.3939, 0.3092], ["C", "2i", 0.3397, 0.3053, 0.1574], ["C", "2i", 0.3464, 0.6518, 0.1612], ["C", "2i", 0.389, 0.404, 0.2178], ["C", "2i", 0.3657, 0.1433, 0.6498], ["C", "2i", 0.4395, 0.4849, 0.8145], ["H", "2i", 0.0474, 0.0818, 0.9028], ["H", "2i", 0.1383, 0.3483, 0.4832], ["H", "2i", 0.1815, 0.9251, 0.6277], ["H", "2i", 0.2306, 0.1078, 0.0497], ["H", "2i", 0.1602, 0.6871, 0.2136], ["H", "2i", 0.1577, 0.1606, 0.6065], ["H", "2i", 0.2852, 0.4634, 0.7607], ["H", "2i", 0.2846, 0.5208, 0.8741], ["H", "2i", 0.43, 0.3095, 0.0865], ["H", "2i", 0.4701, 0.2346, 0.6495], ["H", "2i", 0.4549, 0.9437, 0.3757], ["H", "2i", 0.4859, 0.731, 0.1479], ["O", "2i", 0.17, 0.7786, 0.526], ["O", "2i", 0.2723, 0.1211, 0.7438], ["Cl", "2i", 0.1392, 0.64, 0.0561], ["Cl", "2i", 0.3226, 0.5233, 0.3837]], "relaxed_in": "r²SCAN+rVV10", "starting_structure": "a measured one from the Crystallography Open Database"}, "ground_state": {"method": "r²SCAN+rVV10", "program": "our DFT code", "energy_above_hull_meV_per_atom": 218, "magnetic_order": "none"}, "notes_on_the_results": {"notes": ["What a shell has below the lowest energy that is counted, as in the 2s bands of N, O and F, is left out, so its count can be short. That limit may run through a band here, so the marks and centres of H 1s may depend on it.", "The remaining notes are on the crystal's structure and ground state.", "Its volume ends 7% smaller than in the measured structure from which it began. The calculation leaves out thermal and zero-point expansion."]}, "run_times": {"this_property": ["Our DFT code, r²SCAN+rVV10 single point with density of states (60 atoms, 54 k-points, 312-point k-mesh for the density of states): 2.2 min on 16 vCPUs (AMD EPYC)."]}}